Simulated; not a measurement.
{"series": "The ions of ZrF₄₋ₙ(OH)ₙ, in the gas", "what_changes": "the number of F ligands that OH replaces, n", "about": "These values are gathered from the members' own records, and the series may have further members that aren't given here. A pair of members is compared in the methods that have both. The methods disagree on it if two put it in opposite orders, each by more than any stated margin, and it's otherwise too close to tell if one is within that margin. Signs are counted likewise. A percentage is null where the mean size is within the margin. Agreement between methods doesn't show that they're right.", "quantities": [{"quantity": "the vertical ionisation energy, in eV", "methods_and_checks": ["Single points in PySCF, in a triple-zeta basis with diffuse functions (quadruple zeta for CCSD(T)), on ωB97X-D3(BJ) structures, with a shared spin–orbit shift and, unless the value is vertical, zero-point energy. A member may never have been made. The check that follows covers only the members that are marked as within it. On 24 measured vertical ionisation energies of transition metals' compounds (d⁰ and d¹⁰ halides and oxides, metallocenes and two carbonyls), ωB97M-V is off by a mean of 0.22 eV (2.3%), which passes the limit of 5% that was set beforehand, as do its trends."], "members": [{"member": "ZrF4", "note": "It's within the check.", "ωB97M-V": 15.06, "PBE0-D3(BJ)": 14.48, "r²SCAN-D4": 13.85, "B2GP-PLYP-D3(BJ)": 15.05, "CCSD(T)": 15.37}, {"member": "ZrF3(OH)", "ωB97M-V": 12.89, "PBE0-D3(BJ)": 12.68, "r²SCAN-D4": 12.39, "B2GP-PLYP-D3(BJ)": 12.93, "CCSD(T)": 12.99}, {"member": "ZrF2(OH)2", "ωB97M-V": 12.2, "PBE0-D3(BJ)": 11.79, "r²SCAN-D4": 11.46, "B2GP-PLYP-D3(BJ)": 12.19, "CCSD(T)": 12.31}, {"member": "ZrF(OH)3", "ωB97M-V": 11.51, "PBE0-D3(BJ)": 11.01, "r²SCAN-D4": 10.63, "B2GP-PLYP-D3(BJ)": 11.4, "CCSD(T)": 11.63}, {"member": "Zr(OH)4", "ωB97M-V": 11.06, "PBE0-D3(BJ)": 10.51, "r²SCAN-D4": 10.05, "B2GP-PLYP-D3(BJ)": 11.06, "CCSD(T)": 11.18}], "agreement": {"margin": 0.05, "all methods": {"on_each_member's_sign": {"agree": 5, "disagree": 0}, "on_each_pair's_order": {"agree": 10, "disagree": 0}}, "PBE0-D3(BJ) against ωB97M-V": {"on_each_member's_sign": {"agree": 5, "disagree": 0}, "on_each_pair's_order": {"agree": 10, "disagree": 0}, "mean_difference": -0.45, "mean_absolute_difference_as_percent_of_the_mean_size": 3.6, "mean_absolute_difference_in_changes_between_members_as_percent_of_their_mean_size": 9.4}, "r²SCAN-D4 against ωB97M-V": {"on_each_member's_sign": {"agree": 5, "disagree": 0}, "on_each_pair's_order": {"agree": 10, "disagree": 0}, "mean_difference": -0.868, "mean_absolute_difference_as_percent_of_the_mean_size": 6.9, "mean_absolute_difference_in_changes_between_members_as_percent_of_their_mean_size": 18.0}, "B2GP-PLYP-D3(BJ) against ωB97M-V": {"on_each_member's_sign": {"agree": 5, "disagree": 0}, "on_each_pair's_order": {"agree": 10, "disagree": 0}, "mean_difference": -0.018, "mean_absolute_difference_as_percent_of_the_mean_size": 0.3, "mean_absolute_difference_in_changes_between_members_as_percent_of_their_mean_size": 3.3}, "CCSD(T) against ωB97M-V": {"on_each_member's_sign": {"agree": 5, "disagree": 0}, "on_each_pair's_order": {"agree": 10, "disagree": 0}, "mean_difference": 0.152, "mean_absolute_difference_as_percent_of_the_mean_size": 1.2, "mean_absolute_difference_in_changes_between_members_as_percent_of_their_mean_size": 4.6}}}, {"quantity": "the adiabatic ionisation energy, in eV", "methods_and_checks": ["Single points in PySCF, in a triple-zeta basis with diffuse functions (quadruple zeta for CCSD(T)), on ωB97X-D3(BJ) structures, with a shared spin–orbit shift and, unless the value is vertical, zero-point energy. A member may never have been made. Each ion has the lowest form that any start reached. Other isomers weren't searched for, and may lie lower. The check that follows covers only the members that are marked as within it. On 23 measured adiabatic ionisation energies of transition metals' compounds (small oxides, carbonyls, Cp compounds and three monofluorides), ωB97M-V is off by a mean of 0.22 eV (2.9%), which passes the limit of 5% that was set beforehand, as do its trends."], "members": [{"member": "ZrF4", "ωB97M-V": 13.81, "PBE0-D3(BJ)": 13.65, "r²SCAN-D4": 13.46, "B2GP-PLYP-D3(BJ)": 14.03, "CCSD(T)": 14.13}, {"member": "ZrF3(OH)", "ωB97M-V": 11.79, "PBE0-D3(BJ)": 11.69, "r²SCAN-D4": 11.64, "B2GP-PLYP-D3(BJ)": 11.83, "CCSD(T)": 11.88}, {"member": "ZrF2(OH)2", "ωB97M-V": 11.27, "PBE0-D3(BJ)": 11.14, "r²SCAN-D4": 11.05, "B2GP-PLYP-D3(BJ)": 11.31, "CCSD(T)": 11.36}, {"member": "ZrF(OH)3", "ωB97M-V": 10.79, "PBE0-D3(BJ)": 10.55, "r²SCAN-D4": 10.4, "B2GP-PLYP-D3(BJ)": 10.88, "CCSD(T)": 10.97}, {"member": "Zr(OH)4", "ωB97M-V": 10.33, "PBE0-D3(BJ)": 10.09, "r²SCAN-D4": 9.94, "B2GP-PLYP-D3(BJ)": 10.4, "CCSD(T)": 10.51}], "agreement": {"margin": 0.05, "all methods": {"on_each_member's_sign": {"agree": 5, "disagree": 0}, "on_each_pair's_order": {"agree": 10, "disagree": 0}}, "PBE0-D3(BJ) against ωB97M-V": {"on_each_member's_sign": {"agree": 5, "disagree": 0}, "on_each_pair's_order": {"agree": 10, "disagree": 0}, "mean_difference": -0.174, "mean_absolute_difference_as_percent_of_the_mean_size": 1.5, "mean_absolute_difference_in_changes_between_members_as_percent_of_their_mean_size": 4.9}, "r²SCAN-D4 against ωB97M-V": {"on_each_member's_sign": {"agree": 5, "disagree": 0}, "on_each_pair's_order": {"agree": 10, "disagree": 0}, "mean_difference": -0.3, "mean_absolute_difference_as_percent_of_the_mean_size": 2.6, "mean_absolute_difference_in_changes_between_members_as_percent_of_their_mean_size": 8.2}, "B2GP-PLYP-D3(BJ) against ωB97M-V": {"on_each_member's_sign": {"agree": 5, "disagree": 0}, "on_each_pair's_order": {"agree": 10, "disagree": 0}, "mean_difference": 0.092, "mean_absolute_difference_as_percent_of_the_mean_size": 0.8, "mean_absolute_difference_in_changes_between_members_as_percent_of_their_mean_size": 5.2}, "CCSD(T) against ωB97M-V": {"on_each_member's_sign": {"agree": 5, "disagree": 0}, "on_each_pair's_order": {"agree": 10, "disagree": 0}, "mean_difference": 0.172, "mean_absolute_difference_as_percent_of_the_mean_size": 1.5, "mean_absolute_difference_in_changes_between_members_as_percent_of_their_mean_size": 6.9}}}, {"quantity": "the adiabatic electron affinity, in eV", "methods_and_checks": ["Single points in PySCF, in a triple-zeta basis with diffuse functions (quadruple zeta for CCSD(T)), on ωB97X-D3(BJ) structures, with a shared spin–orbit shift and, unless the value is vertical, zero-point energy. A member may never have been made. Each ion has the lowest form that any start reached. Other isomers weren't searched for, and may lie lower. The check that follows covers only the members that are marked as within it. On 36 measured adiabatic electron affinities of transition metals' compounds (mostly oxides and carbonyls, with only two halides), ωB97M-V is off by a mean of 0.20 eV (9.8%), which passes the limit of 12% that was set beforehand, as do its trends."], "members": [{"member": "ZrF4", "ωB97M-V": 0.55, "PBE0-D3(BJ)": 0.55, "r²SCAN-D4": 0.57, "B2GP-PLYP-D3(BJ)": 0.55, "CCSD(T)": 0.55}, {"member": "ZrF3(OH)", "ωB97M-V": 0.19, "PBE0-D3(BJ)": 0.22, "r²SCAN-D4": 0.26, "B2GP-PLYP-D3(BJ)": 0.19, "CCSD(T)": 0.2}, {"member": "ZrF2(OH)2", "note": "In ωB97M-V the anion lies above the neutral and a free electron, so it's at best metastable.", "ωB97M-V": -0.13, "PBE0-D3(BJ)": -0.08, "r²SCAN-D4": -0.02, "B2GP-PLYP-D3(BJ)": -0.13, "CCSD(T)": -0.11}, {"member": "ZrF(OH)3", "note": "The lowest form found of ZrF(OH)3⁻ doesn't hold its electron in ωB97M-V."}, {"member": "Zr(OH)4", "note": "The lowest form found of Zr(OH)4⁻ doesn't hold its electron in ωB97M-V."}], "agreement": {"margin": 0.05, "all methods": {"on_each_member's_sign": {"agree": 2, "disagree": 0, "too_close_to_tell": 1}, "on_each_pair's_order": {"agree": 3, "disagree": 0}}, "PBE0-D3(BJ) against ωB97M-V": {"on_each_member's_sign": {"agree": 3, "disagree": 0}, "on_each_pair's_order": {"agree": 3, "disagree": 0}, "mean_difference": 0.0267, "mean_absolute_difference_as_percent_of_the_mean_size": 9.2, "mean_absolute_difference_in_changes_between_members_as_percent_of_their_mean_size": 7.4}, "r²SCAN-D4 against ωB97M-V": {"on_each_member's_sign": {"agree": 2, "disagree": 0, "too_close_to_tell": 1}, "on_each_pair's_order": {"agree": 3, "disagree": 0}, "mean_difference": 0.0667, "mean_absolute_difference_as_percent_of_the_mean_size": 23.0, "mean_absolute_difference_in_changes_between_members_as_percent_of_their_mean_size": 13.2}, "B2GP-PLYP-D3(BJ) against ωB97M-V": {"on_each_member's_sign": {"agree": 3, "disagree": 0}, "on_each_pair's_order": {"agree": 3, "disagree": 0}, "mean_difference": 0.0, "mean_absolute_difference_as_percent_of_the_mean_size": 0.0, "mean_absolute_difference_in_changes_between_members_as_percent_of_their_mean_size": 0.0}, "CCSD(T) against ωB97M-V": {"on_each_member's_sign": {"agree": 3, "disagree": 0}, "on_each_pair's_order": {"agree": 3, "disagree": 0}, "mean_difference": 0.01, "mean_absolute_difference_as_percent_of_the_mean_size": 3.4, "mean_absolute_difference_in_changes_between_members_as_percent_of_their_mean_size": 2.9}}}, {"quantity": "the peak of the total cross section for ionisation by electrons, in Å²", "methods_and_checks": ["The binary-encounter-Bethe (BEB) model, on PySCF's Hartree–Fock orbitals with its threshold moved to DFT's ionisation energy, or on G₀W₀'s levels from ωB97X-D3(BJ). Both have core potentials beyond Ne. On 1 measured peak cross section of a transition metal's compound, BEB on Hartree–Fock's levels is off by 0.30 Å² (2.0%), but that is too few to judge."], "members": [{"member": "ZrF4", "BEB on Hartree–Fock's levels": 7.57, "BEB on G₀W₀'s levels": 8.35}, {"member": "ZrF3(OH)", "BEB on Hartree–Fock's levels": 7.93, "BEB on G₀W₀'s levels": 9.34}, {"member": "ZrF2(OH)2", "BEB on Hartree–Fock's levels": 8.72, "BEB on G₀W₀'s levels": 10.4}, {"member": "ZrF(OH)3", "BEB on Hartree–Fock's levels": 9.79, "BEB on G₀W₀'s levels": 11.7}, {"member": "Zr(OH)4", "BEB on Hartree–Fock's levels": 11.4, "BEB on G₀W₀'s levels": 13.1}], "agreement": {"BEB on G₀W₀'s levels against BEB on Hartree–Fock's levels": {"on_each_member's_sign": {"agree": 5, "disagree": 0}, "on_each_pair's_order": {"agree": 10, "disagree": 0}, "mean_difference": 1.5, "mean_absolute_difference_as_percent_of_the_mean_size": 16.5, "mean_absolute_difference_in_changes_between_members_as_percent_of_their_mean_size": 26.8}}}, {"quantity": "the mean static electronic polarisability, in Å³", "methods_and_checks": ["ωB97M-V without its VV10 term, in PySCF, with all electrons in x2c-TZVPPall and diffuse functions. The polarisability is the electronic part alone, from the dipole in small static fields. The check that follows covers only the members that are marked as within it. On 16 measured polarisabilities (of hydrides, halides, three metallocenes and OsO4), ωB97M-V is off by a mean of 0.31 Å³ (3.6%), which passes the limit of 6% that was set beforehand, as do its trends."], "members": [{"member": "ZrF4", "ωB97M-V": 5.2}, {"member": "ZrF3(OH)", "ωB97M-V": 5.96}, {"member": "ZrF2(OH)2", "ωB97M-V": 6.75}, {"member": "ZrF(OH)3", "ωB97M-V": 7.56}, {"member": "Zr(OH)4", "ωB97M-V": 8.4}]}]}